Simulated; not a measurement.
{"formula": "MgZrAu2", "space_group": "P4/mmm", "property": "Mössbauer parameters", "of": {"nucleus": "197Au"}, "method": {"name": "r²SCAN", "program": "dft", "known_error": "Those of linear gold(I) were 11 to 38% too small, and those of square-planar gold(III) up to 1.9 mm/s off, most of all where the measured one is near zero. These runs use the DFT code's usual PAW data, as the ground state did."}, "notes": ["The hyperfine field rests on the calculated magnetic order, leaves out its orbital and dipolar parts, which can be as large, and isn't given as a value. It has hardly been tested at this nucleus, and may be several times off.", "Spin–orbit coupling is left out, which can move the gradients at and beside Au. In our tests it moved some heavy elements' by next to nothing, and Bi's in Bi₂Se₃ by over half.", "The gradients are those of the magnetic state, whose order, uneven filling of the orbitals or slight distortion can give a site a gradient or an asymmetry that the structure's symmetry forbids.", "The line was fitted to shifts from −1.47 to +2.45 mm/s, so one outside that range may be further off.", "The remaining notes are on the crystal's structure and ground state.", "r²SCAN can give a metal moments that are too large, or that the real one lacks, and can choose the wrong order."], "caution": "The crystal's structure or ground state is in some doubt; see the notes after the results.", "structure": {"cell": {"a": 3.209, "c": 7.237}, "sites": [["Mg", "1a", 0, 0, 0], ["Zr", "1b", 0, 0, 0.5], ["Au", "2h", 0.5, 0.5, 0.2361]], "relaxed_in": "r²SCAN", "starting_structure": "a calculated one from the Open Quantum Materials Database"}, "values": {"sites": {"Au": {"isomer_shift_mm_per_s": null, "quadrupole_splitting_mm_per_s": -0.67, "Vzz_1e21_V_per_m2": -6.31, "asymmetry": 0, "Vzz_axis": "along c", "contact_hyperfine_field_T": null}}}, "ground_state": {"method": "r²SCAN", "program": "dft", "energy_above_hull_meV_per_atom": 50, "magnetic_order": "ferromagnetic", "kind_of_order_is_decided_in_this_method": false}, "notes_on_the_results": {"notes": ["The parameters are for atoms at rest. Velocities are for the γ ray of 77.3 keV. The splitting has the sign of eQVzz, for the ground level's tabulated quadrupole moment Q of +547 mb (Stone, IAEA, INDC(NDS)-0833, 2021).", "At Au the isomer shift comes out as +4.74 mm/s.", "At Au the calculation gives a contact hyperfine field of −26.0 T, counted as positive along the crystal's net spin moment.", "By Löwdin's projections in the DFT code, Au's d orbitals hold 9.69 electrons, and dxy + dx²−y² − (dxz + dyz)/2 − dz² is +0.02, with z along the axis of Vzz. These counts move charge from anions to cations, so they compare only between sites with like neighbours, and to about 0.03 electron. A positive imbalance makes Vzz more positive, but uneven p orbitals, which aren't counted, often outweigh it.", "The isomer shift is against a source in Pt, from the density at the nucleus by a straight line that is fitted to the measured shifts of 12 sites. It misses those by nearly a fifth of their range, so the shift isn't given as a value.", "The remaining notes are on the crystal's structure and ground state.", "The crystal lies 50 meV per atom above another structure of this formula, one from the Materials Project in space group Fm-3m.", "The magnetic order is undecided, since the lowest states are too close to rank with confidence."]}, "run_times": {"this_property": ["r²SCAN single point with electric field gradients (4 atoms, 13,520 k-points, spin-polarised): 44 s on 16 vCPUs (Intel Xeon).", "r²SCAN single point with electric field gradients on a coarser k-mesh as a check (4 atoms, 5,184 k-points, spin-polarised): 56 s on 4 vCPUs (Intel Xeon).", "r²SCAN single point (4 atoms, 3,072 k-points, spin-polarised): 1.9 min on 4 vCPUs (Intel Xeon).", "Together these used 23 vCPU-minutes."]}}